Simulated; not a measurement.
{"formula": "Yb2Tl", "space_group": "Pnma", "property": "orbital make-up of the electronic states", "method": {"name": "r²SCAN, with Löwdin's projections of the states", "program": "our DFT code", "known_error": "In our tests on 61 crystals, our DFT code and VASP agreed within 0.05 eV on a centre and 1 point on a share nine times in ten, but another choice of orbitals often changes a share by 10 to 60% of itself, and typically moves a centre by 0.1 eV, or by 0.3 for an early metal's d and 0.7 for a metal's p."}, "notes": ["Our DFT code projects the states on free atoms' orbitals, made orthogonal by Löwdin's method, and our own script averages over energy, so counts and shares are approximate.", "A shell's centre is the mean energy of the middle 80% of its filled states, over all its element's atoms, and its marks are the means around their 10% and 90% points. Its count includes its share of the bonds, so a formally empty shell has one too.", "Energies are from the Fermi level, and states are counted down to −12 eV, or −17 for Yb 5d, Tl 6s and Tl 6p. A shell may have gaps between its marks, so its centre is a mean and needn't be a level. Weight in a distant band can pull a mark far out, and the centre too.", "Densities of states are of both spins, and are converged to about 5%, except beside narrow peaks and in dips. Those at the Fermi level are averaged over about 0.1 eV, so beside a steep edge they take in its tail.", "The rest of the states lies in shells that aren't named, such as most elements' outer s, or in no orbital, as between the atoms. Most metals' empty p shells aren't projected on, so their neighbours' counts and shares take in part of that weight.", "The d shell of Yb is wide enough to take in part of the neighbours' states, so its weight in the filled states and at the Fermi level can be too high.", "These states are calculated without spin–orbit coupling, which would split Tl 6p and Yb 4f.", "The remaining notes are on the crystal's structure and ground state.", "r²SCAN binds trivalent Yb too weakly, by about 0.6 eV for each Yb atom beyond its usual error, and divalent YbCl₂ by 0.4, in our tests against measurement. It also puts Yb's filled 4f levels too high, which narrows the gap of a compound of divalent Yb or closes it."], "caution": "The crystal's structure or ground state is in some doubt; see the notes after the results.", "values": {"filled_shells": {"Yb 5d": {"electrons_per_atom": 1.5, "centre_eV": -2.27, "lower_mark_eV": -7.0, "upper_mark_eV": -0.3}, "Yb 4f": {"electrons_per_atom": 13.8, "centre_eV": -0.31, "lower_mark_eV": -0.4, "upper_mark_eV": -0.2}, "Tl 6s": {"electrons_per_atom": 1.1, "centre_eV": -6.87, "lower_mark_eV": -7.5, "upper_mark_eV": -5.0}, "Tl 6p": {"electrons_per_atom": 2.3, "centre_eV": -1.47, "lower_mark_eV": -3.0, "upper_mark_eV": -0.4}}, "states_at_the_fermi_level_per_eV_per_atom": 1.45, "mean_states_per_eV_per_atom_in_ranges_from_the_fermi_level": {"−1.5 to 0 eV": 6.82, "−0.3 to 0 eV": 14.67, "0 to 0.3 eV": 0.94, "0 to 1.5 eV": 0.63}, "shares_at_the_fermi_level_percent": {"Yb 4f": 54, "Yb 5d": 25, "Tl 6p": 18, "the rest": 3}, "states_at_the_fermi_level_per_eV_per_atom_of_its_element": {"Yb 5d": 0.54, "Yb 4f": 1.18, "Tl 6s": 0.009, "Tl 6p": 0.77}}, "structure": {"cell": {"a": 7.101, "b": 5.172, "c": 9.603}, "sites": [["Yb", "4c", 0.0281, 0.25, 0.2012], ["Yb", "4c", 0.1718, 0.25, 0.5696], ["Tl", "4c", 0.2282, 0.25, 0.893]], "relaxed_in": "r²SCAN", "starting_structure": "a measured one from the Crystallography Open Database"}, "ground_state": {"method": "r²SCAN", "program": "our DFT code", "energy_above_hull_meV_per_atom": 0, "magnetic_order": "none"}, "notes_on_the_results": {"notes": ["Within 1.5 eV of the Fermi level the density of states, per eV and atom and averaged over about 0.1 eV, is highest (36.95) at −0.30 eV. It stays above half of that from −0.42 to −0.18 eV. Within 1.5 eV of the Fermi level it is lowest (0.23) at +0.50 eV.", "The remaining notes are on the crystal's structure and ground state.", "Its volume ends 6% smaller than in the measured structure from which it began, which is beyond the usual error.", "Learned potentials relaxed some other structures of this formula and put them higher, and DFT didn't calculate them, so one may still be lower.", "Spin–orbit coupling takes the ground state's density of states at the Fermi level from 1.45 to 4.71 per eV per atom. So large a change may come from a sharp peak, and is then unreliable."]}, "run_times": {"this_property": ["Our DFT code, r²SCAN single point with density of states (12 atoms, 140 k-points, 910-point k-mesh for the density of states): 62 s on 16 vCPUs (AMD EPYC)."]}}